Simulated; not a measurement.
{"series": "H on O in anatase TiO₂", "what_changes": "the dopant's concentration, and with it the shape of its ordered array", "about": "These values are gathered from the members' own records, and the series may have further members that aren't given here. A pair of members is compared in the methods that have both. The methods disagree on it if two put it in opposite orders, each by more than any stated margin, and it's otherwise too close to tell if one is within that margin. Signs are counted likewise. A percentage is null where the mean size is within the margin. Agreement between methods doesn't show that they're right.", "quantities": [{"quantity": "free electrons for each dopant, with holes negative", "methods_and_checks": ["Plane-wave PAW calculations in VASP 6.6.1 (our patched build) of ordered supercells with the undoped lattice, on r²SCAN's structures (with rVV10 in a layered host), with no spin–orbit coupling. Our own script unfolds their bands onto the host's."], "members": [{"member": "0.781% of the O sites (4.6×10²⁰ cm⁻³)", "r²SCAN": 1.0, "TASK": 1.0, "LAK": 1.0}, {"member": "1.56% of the O sites (9.1×10²⁰ cm⁻³)", "r²SCAN": 1.0, "TASK": 1.0, "LAK": 1.0}, {"member": "3.12% of the O sites (1.8×10²¹ cm⁻³)", "note": "In HSE06, r²SCAN, TASK and LAK its effect on the Fermi level is uncertain.", "HSE06": 1.0, "r²SCAN": 1.0, "TASK": 1.0, "LAK": 1.0}], "agreement": {"margin": 0.15, "all methods": {"on_each_member's_sign": {"agree": 3, "disagree": 0}, "on_each_pair's_order": {"agree": 0, "disagree": 0, "too_close_to_tell": 3}}, "TASK against r²SCAN": {"on_each_member's_sign": {"agree": 3, "disagree": 0}, "on_each_pair's_order": {"agree": 0, "disagree": 0, "too_close_to_tell": 3}, "mean_difference": 0.0, "mean_absolute_difference_as_percent_of_the_mean_size": 0.0, "mean_absolute_difference_in_changes_between_members_as_percent_of_their_mean_size": null}, "LAK against r²SCAN": {"on_each_member's_sign": {"agree": 3, "disagree": 0}, "on_each_pair's_order": {"agree": 0, "disagree": 0, "too_close_to_tell": 3}, "mean_difference": 0.0, "mean_absolute_difference_as_percent_of_the_mean_size": 0.0, "mean_absolute_difference_in_changes_between_members_as_percent_of_their_mean_size": null}}}, {"quantity": "the change in the gap between the host's band edges, at the undoped lattice, in eV", "methods_and_checks": ["Plane-wave PAW calculations in VASP 6.6.1 (our patched build) of ordered supercells with the undoped lattice, on r²SCAN's structures (with rVV10 in a layered host), with no spin–orbit coupling. Our own script unfolds their bands onto the host's. None of these functionals has the carriers' dynamical screening, which narrows a real doped crystal's gap, and only the hybrid has part of their exchange. The gap's narrowing by carriers missed our check: for Si in β-Ga₂O₃ and Zn in GaAs, HSE06 gave only about 12% of that inferred from measurements, and the meta-GGAs about 5%. For 11 isovalent dopants in tetrahedral hosts and In₂O₃, HSE06's change of gap, with the lattice free, always had the measured sign, and a median error of 0.02 eV, or 18% (15 to 34% in the meta-GGAs). It missed our check on the differences between one host's dopants. The array's shape matters. For 147 dopants in two shapes of cell, scaled to one concentration, r²SCAN's change of gap differed by a median of 0.012 eV (28% of it), and for one in ten by over 0.04 eV, or more than its own size. The edges are the host's own, at 0.86 of the way from Γ to X and at Γ, and each is the mean of any states that the dopant splits, at one k-point of the cell. Its own states, a split-off one or another valley may lie further into the gap."], "members": [{"member": "0.781% of the O sites (4.6×10²⁰ cm⁻³)", "r²SCAN": 0.046, "TASK": 0.052, "LAK": 0.044}, {"member": "1.56% of the O sites (9.1×10²⁰ cm⁻³)", "r²SCAN": 0.087, "TASK": 0.099, "LAK": 0.083}, {"member": "3.12% of the O sites (1.8×10²¹ cm⁻³)", "note": "In HSE06, r²SCAN, TASK and LAK its effect on the Fermi level is uncertain.", "HSE06": 0.027, "r²SCAN": 0.168, "TASK": 0.189, "LAK": 0.163}], "agreement": {"margin": 0.01, "all methods": {"on_each_member's_sign": {"agree": 3, "disagree": 0}, "on_each_pair's_order": {"agree": 3, "disagree": 0}}, "TASK against r²SCAN": {"on_each_member's_sign": {"agree": 3, "disagree": 0}, "on_each_pair's_order": {"agree": 3, "disagree": 0}, "mean_difference": 0.013, "mean_absolute_difference_as_percent_of_the_mean_size": 13.0, "mean_absolute_difference_in_changes_between_members_as_percent_of_their_mean_size": 12.3}, "LAK against r²SCAN": {"on_each_member's_sign": {"agree": 3, "disagree": 0}, "on_each_pair's_order": {"agree": 3, "disagree": 0}, "mean_difference": -0.00367, "mean_absolute_difference_as_percent_of_the_mean_size": 3.7, "mean_absolute_difference_in_changes_between_members_as_percent_of_their_mean_size": 2.5}}}, {"quantity": "the change in the gap once the lattice is free, in eV", "methods_and_checks": ["Plane-wave PAW calculations in VASP 6.6.1 (our patched build) of ordered supercells with the undoped lattice, on r²SCAN's structures (with rVV10 in a layered host), with no spin–orbit coupling. Our own script unfolds their bands onto the host's. None of these functionals has the carriers' dynamical screening, which narrows a real doped crystal's gap, and only the hybrid has part of their exchange. The gap's narrowing by carriers missed our check: for Si in β-Ga₂O₃ and Zn in GaAs, HSE06 gave only about 12% of that inferred from measurements, and the meta-GGAs about 5%. For 11 isovalent dopants in tetrahedral hosts and In₂O₃, HSE06's change of gap, with the lattice free, always had the measured sign, and a median error of 0.02 eV, or 18% (15 to 34% in the meta-GGAs). It missed our check on the differences between one host's dopants. The array's shape matters. For 147 dopants in two shapes of cell, scaled to one concentration, r²SCAN's change of gap differed by a median of 0.012 eV (28% of it), and for one in ten by over 0.04 eV, or more than its own size. The edges are the host's own, at 0.86 of the way from Γ to X and at Γ, and each is the mean of any states that the dopant splits, at one k-point of the cell. Its own states, a split-off one or another valley may lie further into the gap. To that is added the undoped host's change of gap, in r²SCAN, under the strain that would free the doped cell."], "members": [{"member": "0.781% of the O sites (4.6×10²⁰ cm⁻³)", "r²SCAN": 0.037, "TASK": 0.044, "LAK": 0.036}, {"member": "1.56% of the O sites (9.1×10²⁰ cm⁻³)", "r²SCAN": 0.071, "TASK": 0.083, "LAK": 0.067}, {"member": "3.12% of the O sites (1.8×10²¹ cm⁻³)", "note": "In HSE06, r²SCAN, TASK and LAK its effect on the Fermi level is uncertain.", "HSE06": 0.001, "r²SCAN": 0.141, "TASK": 0.163, "LAK": 0.137}], "agreement": {"margin": 0.01, "all methods": {"on_each_member's_sign": {"agree": 2, "disagree": 0, "too_close_to_tell": 1}, "on_each_pair's_order": {"agree": 3, "disagree": 0}}, "TASK against r²SCAN": {"on_each_member's_sign": {"agree": 3, "disagree": 0}, "on_each_pair's_order": {"agree": 3, "disagree": 0}, "mean_difference": 0.0137, "mean_absolute_difference_as_percent_of_the_mean_size": 16.5, "mean_absolute_difference_in_changes_between_members_as_percent_of_their_mean_size": 14.4}, "LAK against r²SCAN": {"on_each_member's_sign": {"agree": 3, "disagree": 0}, "on_each_pair's_order": {"agree": 3, "disagree": 0}, "mean_difference": -0.003, "mean_absolute_difference_as_percent_of_the_mean_size": 3.6, "mean_absolute_difference_in_changes_between_members_as_percent_of_their_mean_size": 2.9}}}, {"quantity": "the Fermi level's depth into the conduction band, in eV", "methods_and_checks": ["Plane-wave PAW calculations in VASP 6.6.1 (our patched build) of ordered supercells with the undoped lattice, on r²SCAN's structures (with rVV10 in a layered host), with no spin–orbit coupling. Our own script unfolds their bands onto the host's. The rise of the absorption edge, or of the Fermi level over the valence edge, missed our check: for 10 donors in oxides and GaN, HSE06's was always above the measured one, by a median of 0.24 eV, or 82%, and the meta-GGAs' by 0.23 to 0.29 eV. It had the right order in 39 of the 41 pairs of one lab's samples that differ by over 0.05 eV. Between two shapes of cell, for 120 donors and acceptors in r²SCAN, the dopant's effect on the Fermi level differed by a median of 0.006 eV (2% of its depth), and for one in ten by over 0.04 eV (9%). Its effect on the mass differed by under 4% of the mass for nine in ten."], "members": [{"member": "0.781% of the O sites (4.6×10²⁰ cm⁻³)", "r²SCAN": 0.203, "TASK": 0.193, "LAK": 0.196}, {"member": "1.56% of the O sites (9.1×10²⁰ cm⁻³)", "r²SCAN": 0.302, "TASK": 0.289, "LAK": 0.293}, {"member": "3.12% of the O sites (1.8×10²¹ cm⁻³)", "note": "In HSE06, r²SCAN, TASK and LAK its effect on the Fermi level is uncertain.", "HSE06": 0.511, "r²SCAN": 0.419, "TASK": 0.405, "LAK": 0.407}], "agreement": {"margin": 0.03, "all methods": {"on_each_member's_sign": {"agree": 3, "disagree": 0}, "on_each_pair's_order": {"agree": 3, "disagree": 0}}, "TASK against r²SCAN": {"on_each_member's_sign": {"agree": 3, "disagree": 0}, "on_each_pair's_order": {"agree": 3, "disagree": 0}, "mean_difference": -0.0123, "mean_absolute_difference_as_percent_of_the_mean_size": 4.0, "mean_absolute_difference_in_changes_between_members_as_percent_of_their_mean_size": 1.9}, "LAK against r²SCAN": {"on_each_member's_sign": {"agree": 3, "disagree": 0}, "on_each_pair's_order": {"agree": 3, "disagree": 0}, "mean_difference": -0.00933, "mean_absolute_difference_as_percent_of_the_mean_size": 3.0, "mean_absolute_difference_in_changes_between_members_as_percent_of_their_mean_size": 2.3}}}, {"quantity": "the electrons' optical mass, in free electron masses", "methods_and_checks": ["Plane-wave PAW calculations in VASP 6.6.1 (our patched build) of ordered supercells with the undoped lattice, on r²SCAN's structures (with rVV10 in a layered host), with no spin–orbit coupling. Our own script unfolds their bands onto the host's. The masses missed our check against measured plasma energies: for 10 pairs of host and dopant, HSE06's median error was 32%, and the meta-GGAs' 19 to 34%. In HSE06, Mo in In₂O₃ got no mass, and counts as a miss. P in Ge was within 1%, Sn in In₂O₃ about 10% too light, C in GaAs 45% too heavy, and Nb in SrTiO₃ 65% too light. Two labs' masses for Al in ZnO themselves differ by a factor of 1.8. Between two shapes of cell, for 120 donors and acceptors in r²SCAN, the dopant's effect on the Fermi level differed by a median of 0.006 eV (2% of its depth), and for one in ten by over 0.04 eV (9%). Its effect on the mass differed by under 4% of the mass for nine in ten."], "members": [{"member": "0.781% of the O sites (4.6×10²⁰ cm⁻³)", "r²SCAN": 0.812, "TASK": 0.851, "LAK": 0.846}, {"member": "1.56% of the O sites (9.1×10²⁰ cm⁻³)", "r²SCAN": 0.939, "TASK": 0.968, "LAK": 0.971}, {"member": "3.12% of the O sites (1.8×10²¹ cm⁻³)", "note": "In HSE06, r²SCAN, TASK and LAK its effect on the Fermi level is uncertain.", "HSE06": 1.07, "r²SCAN": 1.28, "TASK": 1.29, "LAK": 1.33}], "agreement": {"margin": 0.09, "all methods": {"on_each_member's_sign": {"agree": 3, "disagree": 0}, "on_each_pair's_order": {"agree": 3, "disagree": 0}}, "TASK against r²SCAN": {"on_each_member's_sign": {"agree": 3, "disagree": 0}, "on_each_pair's_order": {"agree": 3, "disagree": 0}, "mean_difference": 0.026, "mean_absolute_difference_as_percent_of_the_mean_size": 2.6, "mean_absolute_difference_in_changes_between_members_as_percent_of_their_mean_size": 6.2}, "LAK against r²SCAN": {"on_each_member's_sign": {"agree": 3, "disagree": 0}, "on_each_pair's_order": {"agree": 3, "disagree": 0}, "mean_difference": 0.0387, "mean_absolute_difference_as_percent_of_the_mean_size": 3.8, "mean_absolute_difference_in_changes_between_members_as_percent_of_their_mean_size": 3.8}}}, {"quantity": "the electrons' optical mass over that of the undoped host's rigid bands with as many, less one, in %", "methods_and_checks": ["Plane-wave PAW calculations in VASP 6.6.1 (our patched build) of ordered supercells with the undoped lattice, on r²SCAN's structures (with rVV10 in a layered host), with no spin–orbit coupling. Our own script unfolds their bands onto the host's. Between two shapes of cell, for 120 donors and acceptors in r²SCAN, the dopant's effect on the Fermi level differed by a median of 0.006 eV (2% of its depth), and for one in ten by over 0.04 eV (9%). Its effect on the mass differed by under 4% of the mass for nine in ten."], "members": [{"member": "0.781% of the O sites (4.6×10²⁰ cm⁻³)", "r²SCAN": 6.0, "TASK": 5.0, "LAK": 6.0}, {"member": "1.56% of the O sites (9.1×10²⁰ cm⁻³)", "r²SCAN": 7.0, "TASK": 6.0, "LAK": 8.0}, {"member": "3.12% of the O sites (1.8×10²¹ cm⁻³)", "note": "In HSE06, r²SCAN, TASK and LAK its effect on the Fermi level is uncertain.", "HSE06": 6.0, "r²SCAN": 16.0, "TASK": 15.0, "LAK": 17.0}], "agreement": {"margin": 8.0, "all methods": {"on_each_member's_sign": {"agree": 0, "disagree": 0, "too_close_to_tell": 3}, "on_each_pair's_order": {"agree": 2, "disagree": 0, "too_close_to_tell": 1}}, "TASK against r²SCAN": {"on_each_member's_sign": {"agree": 1, "disagree": 0, "too_close_to_tell": 2}, "on_each_pair's_order": {"agree": 2, "disagree": 0, "too_close_to_tell": 1}, "mean_difference": -1.0, "mean_absolute_difference_as_percent_of_the_mean_size": 10.3, "mean_absolute_difference_in_changes_between_members_as_percent_of_their_mean_size": null}, "LAK against r²SCAN": {"on_each_member's_sign": {"agree": 1, "disagree": 0, "too_close_to_tell": 2}, "on_each_pair's_order": {"agree": 2, "disagree": 0, "too_close_to_tell": 1}, "mean_difference": 0.667, "mean_absolute_difference_as_percent_of_the_mean_size": 6.9, "mean_absolute_difference_in_changes_between_members_as_percent_of_their_mean_size": null}}}, {"quantity": "the lattice's mean linear strain over the dopants' density, in Å³", "methods_and_checks": ["r²SCAN in VASP 6.6.1 (our patched build): the stress of an ordered supercell, relaxed at the undoped lattice, over the host's stiffness. Against measured lattices, for 17 dopants in Si, Ge, diamond, GaAs, GaSb and two oxides, the median error in the strain over the dopants' density was 0.25 Å³, or 9%, with every sign right, which passed our check. In those oxides, Nb's in SrTiO₃ was 1% too large, and Sn's in In₂O₃ 37% too small. It has no layered host."], "members": [{"member": "0.781% of the O sites (4.6×10²⁰ cm⁻³)", "r²SCAN": -0.16}, {"member": "1.56% of the O sites (9.1×10²⁰ cm⁻³)", "r²SCAN": -0.11}, {"member": "3.12% of the O sites (1.8×10²¹ cm⁻³)", "note": "In HSE06, r²SCAN, TASK and LAK its effect on the Fermi level is uncertain.", "r²SCAN": -0.15}]}]}